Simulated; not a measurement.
{"formula": "VSi2", "space_group": "I4/mmm", "property": "plasma frequency and Fermi velocity", "method": {"name": "r²SCAN", "program": "The DFT code and BoltzTraP2 26.3.1", "known_error": "In our tests on 28 metals, its plasma frequencies missed the measured ones by 13% in the median and were mostly too high, most of all in the magnets Fe and FeSn, at 1.7 and 2.6 times the measured."}, "notes": ["BoltzTraP2 interpolated the bands from 444 irreducible k-points. The sums over the Fermi surface are at 300 K, without spin–orbit coupling. The plasma frequency is Drude's, unscreened. All electrons are taken to have one mean free path λ, which isn't calculated. Correlations that make electrons heavier are left out."], "caution": "The crystal's structure or ground state is in some doubt; see the notes after the results.", "values": {"plasma_frequency_eV": 4.98, "rms_fermi_velocity_1e5_m_per_s": 5.64, "resistivity_times_mean_free_path_1e-16_ohm_m2": 11.4, "lowest_plasma_frequency_eV": 4.43, "highest_plasma_frequency_eV": 5.23, "resistivity_times_mean_free_path_along_best_axis_1e-16_ohm_m2": 10.7, "resistivity_times_mean_free_path_along_worst_axis_1e-16_ohm_m2": 13.4}, "measured": ["Measured on VSi2 (P6222): plasma energy 2.75 eV (optical).", "Measured on VSi2 (P6222): plasma energy 2.75 eV (Drude fit to optical constants)."], "structure": {"cell": {"a": 3.118, "c": 7.745}, "sites": [["V", "2a", 0, 0, 0], ["Si", "4e", 0, 0, 0.3354]], "relaxed_in": "r²SCAN", "starting_structure": "a calculated one from the Alexandria database"}, "ground_state": {"method": "r²SCAN", "program": "dft", "energy_above_hull_meV_per_atom": 74, "magnetic_order": "none"}, "notes_on_the_results": {"notes": ["The plasma frequency is 5.23 eV in the ab plane and 4.43 along c, with a root mean square of 4.98. On their own k-mesh, these sums have 0.37 states per eV and atom at the Fermi level.", "The resistivity times λ is 10.7 × 10⁻¹⁶ Ω m² in the ab plane and 13.4 along c, with a harmonic mean of 11.4.", "The remaining notes are on the crystal's structure and ground state.", "The crystal lies 74 meV per atom above another structure of this formula, a measured one (COD 1532198) in space group P6_222."]}, "run_times": {"this_property": ["r²SCAN single point with band energies, 3 runs (3 atoms, 1,125 k-points): from 6 s (bands at 180 k-points) to 8 s (bands at 320 k-points) on 4 vCPUs (AMD EPYC), summing to 21 s.", "BoltzTraP2, band interpolation and Boltzmann transport, 2 runs (3 atoms, 3 bands): 5 s (180 irreducible k-points) and 6 s (444 irreducible k-points) on 4 vCPUs (AMD EPYC).", "Together these used 2.1 vCPU-minutes."]}}